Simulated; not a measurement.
{"formula": "RbHBrF", "space_group": "Cm", "property": "Bader charges", "method": {"name": "r²SCAN+rVV10, with Bader's analysis of the density", "program": "our DFT code", "known_error": "In our tests on over 100 crystals, our DFT code's and VASP's mean charges of an element differed by 0.01 e in the median, and by about 0.3 e at most, in perchlorates, where our DFT code's match a calculation with all the electrons."}, "notes": ["A Bader charge is not an oxidation state: in a salt it's usually smaller, and in an alloy it also counts how the atoms share the space.", "Our own script averages the atoms' charges, and gives any maximum of the density on a bond between two like atoms of a non-metal or metalloid to those atoms.", "The remaining notes are on the crystal's structure and ground state.", "The gap of a halide in r²SCAN+rVV10 is typically 25 to 35% too narrow, by our tests."], "structure": {"cell": {"a": 7.741, "b": 5.161, "c": 4.591, "beta": 90.57}, "sites": [["Rb", "2a", 0, 0, 0], ["H", "2a", 0.4349, 0, 0.2901], ["Br", "2a", 0.6491, 0, 0.5384], ["F", "2a", 0.3497, 0, 0.1315]], "relaxed_in": "r²SCAN+rVV10", "starting_structure": "a calculated one from the Alexandria database"}, "values": {"mean_charges_e": {"Rb": 0.88, "H": 0.68, "Br": -0.76, "F": -0.79}, "mean_basin_volumes_Å3": {"Rb": 27.5, "H": 1.6, "Br": 44.5, "F": 17.7}}, "ground_state": {"method": "r²SCAN+rVV10", "program": "our DFT code", "energy_above_hull_meV_per_atom": 1, "magnetic_order": "none"}, "run_times": {"this_property": ["Our DFT code, r²SCAN+rVV10 single point with Bader charges (4 atoms, 392 k-points): 15 s on 4 vCPUs (Intel Xeon)."]}}